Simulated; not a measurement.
{"formula": "Ti6NiAl2", "space_group": "P-62m", "property": "plasma frequency and Fermi velocity", "method": {"name": "r²SCAN", "program": "The DFT code and BoltzTraP2 26.3.1", "known_error": "In our tests on 28 metals, its plasma frequencies missed the measured ones by 13% in the median and were mostly too high, most of all in the magnets Fe and FeSn, at 1.7 and 2.6 times the measured."}, "notes": ["BoltzTraP2 interpolated the bands from 132 irreducible k-points. The sums over the Fermi surface are at 300 K, without spin–orbit coupling. The plasma frequency is Drude's, unscreened. All electrons are taken to have one mean free path λ, which isn't calculated. Correlations that make electrons heavier are left out."], "caution": "Some of these results are doubtful; see the notes after them.", "structure": {"cell": {"a": 7.395, "c": 3.067}, "sites": [["Ti", "3f", 0.3942, 0, 0], ["Ti", "3g", 0.7429, 0, 0.5], ["Ni", "1a", 0, 0, 0], ["Al", "2d", "1/3", "2/3", 0.5]], "relaxed_in": "r²SCAN", "starting_structure": "a calculated one from the Alexandria database"}, "values": {"plasma_frequency_eV": 3.42, "rms_fermi_velocity_1e5_m_per_s": 2.79, "resistivity_times_mean_free_path_1e-16_ohm_m2": 12.3, "lowest_plasma_frequency_eV": 1.56, "highest_plasma_frequency_eV": 5.5, "resistivity_times_mean_free_path_along_best_axis_1e-16_ohm_m2": 5.01, "resistivity_times_mean_free_path_along_worst_axis_1e-16_ohm_m2": 44.6}, "ground_state": {"method": "r²SCAN", "program": "dft", "energy_above_hull_meV_per_atom": 33, "magnetic_order": "none"}, "notes_on_the_results": {"notes": ["The plasma frequency is 1.56 eV in the ab plane and 5.50 along c, with a root mean square of 3.42. On their own k-mesh, these sums have 0.93 states per eV and atom at the Fermi level.", "The resistivity times λ is 44.6 × 10⁻¹⁶ Ω m² in the ab plane and 5.01 along c, with a harmonic mean of 12.3.", "Its free electrons move almost only along one direction. Such a metal often opens a gap by a Peierls distortion, which needs a larger cell or less symmetry than the relaxation allows."]}, "run_times": {"this_property": ["r²SCAN single point with band energies, 2 runs (9 atoms, 351 k-points): 20 s (bands at 64 k-points) and 24 s (bands at 132 k-points) on 4 vCPUs (AMD EPYC).", "r²SCAN single point with band energies (9 atoms, 351 k-points, bands at 320 k-points): 16 s on 16 vCPUs (AMD EPYC).", "BoltzTraP2, band interpolation and Boltzmann transport, 2 runs (9 atoms, 10 bands): 4 s (64 irreducible k-points) and 5 s (132 irreducible k-points) on 4 vCPUs (AMD EPYC).", "Together these used 7.8 vCPU-minutes."]}}